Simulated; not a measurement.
{"formula": "CuMg3Cl8", "space_group": "C2/m", "property": "effective masses", "method": {"name": "r²SCAN+rVV10 without spin–orbit coupling or phonons, as the bare bands' conductivity masses, averaged over each edge's carriers at 300 K", "program": "The DFT code and BoltzTraP2 26.3.1"}, "notes": ["The layers lie in the ab plane.", "A carrier's mass is the harmonic mean over directions.", "The distance to the next band is the least at one k-point, among the states within 0.1 eV of the edge.", "The masses are averaged over magnetic domains.", "The moments are held in their order, which a real crystal may have lost at 300 K. Another order, even of nearly the same energy, can halve or double a heavy mass.", "Values are capped at 50 mₑ. A heavier mass is only rough, and the interpolation's noise can make it far too light.", "The remaining notes are on the crystal's structure and ground state.", "Without a U, the gap in r²SCAN+rVV10 of a compound with moments on an open d shell can be several times too narrow.", "r²SCAN+rVV10 can choose the wrong magnetic order, or give one to a crystal that really has none."], "caution": "Some of these results are doubtful; see the notes after them.", "values": {"electron_mass_mₑ": "over 50", "electron_masses_by_direction_mₑ": {"along b": 48, "at 16° from c": "over 50", "at 16° from the normal to the bc plane": "over 50"}, "electron_mass_within_layers_mₑ": "over 50", "electron_density_of_states_mass_mₑ": 19, "effective_density_of_conduction_states_at_300_K_per_cm3": 2.1e+21, "distance_to_the_next_conduction_band_of_its_spin_eV": 4.27, "hole_mass_mₑ": 4.9, "hole_masses_by_direction_mₑ": {"at 15° from a": 3.0, "along b": 6.7, "at 15° from the normal to the ab plane": 7.5}, "hole_mass_within_layers_mₑ": 4.3, "hole_density_of_states_mass_mₑ": 3.9, "effective_density_of_valence_states_at_300_K_per_cm3": 1.9e+20, "distance_to_the_next_valence_band_of_its_spin_eV": 0.24}, "structure": {"cell": {"a": 12.667, "b": 7.083, "c": 7.09, "beta": 125.07}, "sites": [["Cu", "2a", 0, 0, 0], ["Mg", "2b", 0, 0.5, 0], ["Mg", "4e", 0.25, 0.25, 0], ["Cl", "4i", 0.2628, 0, 0.2491], ["Cl", "4i", 0.2602, 0, 0.7638], ["Cl", "8j", 0.0046, 0.2333, 0.773]], "relaxed_in": "r²SCAN+rVV10", "starting_structure": "a calculated one from the Alexandria database"}, "ground_state": {"method": "r²SCAN+rVV10", "program": "dft", "energy_above_hull_meV_per_atom": 18, "magnetic_order": "antiferromagnetic"}, "notes_on_the_results": {"notes": ["Electrons: 48.5 mₑ along b, 79 at 16° from c and 150 at 16° from the normal to the bc plane, with a harmonic mean of 75. Within the layers the mass runs from 48.5 mₑ along b to 97 along a, with a harmonic mean of 65, or 49.2 with the heavier counted as 50. Their density-of-states mass, with all bands and valleys, is 18.9 mₑ. At the edge's own wavevector, the next band of its spin lies 5.24 eV higher. Among the states within 0.1 eV of the edge, that vertical distance falls to about 4.27 eV.", "The gap of these bands, 0.85 eV, is well under HSE06's, 2.76, but HSE06 can overstate the gaps of such compounds, so either may be the nearer.", "The magnetic cell is twice as large as the crystal's primitive cell. That folds the bands, so the next band can be the same one, brought from another wavevector."], "on_the_method": {"known_error": "We have no test on magnets or on bands as narrow as its electrons' and holes', whose masses depend strongly on the functional, and whose real carriers often hop as small polarons."}}, "run_times": {"this_property": ["r²SCAN+rVV10 single point with band energies, 4 runs (24 atoms, 72 k-points, spin-polarised): from 45 s (bands at 50 k-points) to 2.3 min (bands at 320 k-points) on 16 vCPUs, summing to 7.1 min.", "BoltzTraP2, band interpolation and Boltzmann transport (24 atoms, 6 bands, 312 irreducible k-points): 4 s on 4 vCPUs (Intel Xeon).", "Together these used 1.9 vCPU-hours."]}}